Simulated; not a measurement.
{"formula": "NaYGeO4", "space_group": "Pnma", "property": "surface energy and band edges", "of": {"face": "(1 0 1)", "termination": "half a plane of Na, with 3 O at 0.57 Å beneath it as cut"}, "method": {"name": "r²SCAN on a slab, with HSE06 for the band edges that are marked so", "program": "dft", "known_error": "In our tests on ten faces, ionisation energies were on average 0.4 eV off in HSE06 and 0.8 in r²SCAN, and up to 1.1 and 1.7 too low (MgO), and seven faces' affinities 0.3 and 0.4 eV off on average, and up to 0.9 and 1.2; the surface energy is untested."}, "notes": ["The band edges are the crystal's own, and leave out the face's states in the gap.", "The cut leaves half of one plane on each side, and a face that ends in a whole plane can have very different values.", "The cut breaks 14.8 Na–O (2.37 to 2.51 Å) and 7.4 Y–O (2.27 to 2.35 Å) bonds per nm², for the two new faces together.", "The slab is bare and stoichiometric. A learned potential (PET-OMat) chose its cut and starting positions, from which r²SCAN relaxed it, with its middle held. A reconstruction may have been missed.", "The remaining notes are on the crystal's structure and ground state.", "The gap in r²SCAN is typically 20 to 30% too narrow, by our tests."], "caution": "Some of these results are doubtful; see the notes after them.", "values": {"surface_energy_J_per_m2": 1.06, "ionisation_energy_eV": 5.49, "electron_affinity_eV": 1.06, "ionisation_energy_hse06_eV": 6.29, "electron_affinity_hse06_eV": 0.75, "gap_at_face_eV": 3.62, "filled_surface_states_above_valence_top_eV": 0.45, "empty_surface_states_below_conduction_bottom_eV": 0.35, "tensile_surface_stress_averaged_over_directions_N_per_m": 0.2, "outer_atoms_move_out_from_slab_middle_A": {"Na": -0.3}}, "structure": {"cell": {"a": 11.407, "b": 6.445, "c": 5.262}, "sites": [["Na", "4a", 0, 0, 0], ["Y", "4c", 0.2226, 0.25, 0.4979], ["Ge", "4c", 0.4037, 0.25, 0.0569], ["O", "4c", 0.0461, 0.25, 0.3226], ["O", "4c", 0.3906, 0.25, 0.7297], ["O", "8d", 0.1726, 0.5423, 0.7098]], "relaxed_in": "r²SCAN", "starting_structure": "a calculated one from the Materials Project", "slab": {"atoms": 140, "thickness_A": 23.9, "surface_cell": {"a": 6.44, "b": 12.56, "gamma": 90.0}}}, "ground_state": {"method": "r²SCAN", "program": "dft", "energy_above_hull_meV_per_atom": 0, "magnetic_order": "none"}, "notes_on_the_results": {"notes": ["Relaxing moves O atoms by up to 1.2 Å, so the values are of a face that has rearranged, and may no longer end as it was cut.", "The lowest of the face's empty states lies only 1.42 eV under the vacuum level, and so may reach well outside the face."]}, "run_times": {"this_property": ["The learned potential PET-OMat, first guess at the structure, which DFT may not use (28 atoms): 7 s on 4 vCPUs (AMD EPYC).", "The learned potential PET-OMat, screening and relaxations of candidate slabs, 3 runs (at most 128 atoms): from 2.0 min (1 face) to 12 min (13 faces) on 16 vCPUs, summing to 19 min.", "r²SCAN relaxation in a fixed cell, 6 runs (cell with vacuum): from 27 s (56 atoms, 8 k-points, 5 steps) to 1.9 min (140 atoms, 6 k-points, 5 steps) on 16 vCPUs (Intel Xeon), summing to 6.5 min.", "r²SCAN single point, 8 runs (cell with vacuum): from 11 s (84 atoms, 2 k-points) to 1.9 min (140 atoms, 8 k-points) on 16 vCPUs (Intel Xeon), summing to 6.5 min.", "r²SCAN single point, 4 runs: from 20 s (28 atoms, 32 k-points) to 45 s (56 atoms, 3 k-points, cell with vacuum) on 4 vCPUs (Intel Xeon), summing to 2.1 min.", "r²SCAN single point with band energies, 3 runs (8 k-points, cell with vacuum): from 81 s (84 atoms, bands at 18 k-points) to 3.1 min (140 atoms, bands at 14 k-points) on 16 vCPUs (Intel Xeon), summing to 6.1 min.", "r²SCAN single point with band energies, 2 runs (28 atoms, bands at 1 k-point): 18 s (18 k-points) and 18 s (16 k-points) on 4 vCPUs (Intel Xeon).", "HSE06 single point, 4 runs: from 18 s (28 atoms, 18 k-points) to 3.3 min (56 atoms, 6 k-points, cell with vacuum) on 16 vCPUs (Intel Xeon), summing to 6.6 min.", "Together these used 12 vCPU-hours.", "These runs were for 3 cuts of its faces together."]}}